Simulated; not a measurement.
{"formula": "Nd3CoGaS7", "space_group": "P6_3", "property": "phonon spectrum", "method": {"name": "harmonic phonons by finite displacements in r²SCAN", "program": "Our DFT code for the forces and phonopy 4.13 for the interpolation, with our own scripts for the force constants and sums"}, "notes": ["The force constants are from frozen waves at 8 distinct wavevectors, on a superlattice that is at least 12 Å across.", "Its magnetic state has less symmetry than its space group, as has any distortion that comes with it, which can split modes, and where it makes two kinds of one named point, the softer is listed.", "The LO–TO splitting is from Born charges and ε∞ found by perturbation theory in our DFT code with PBEsol+U, on the crystal as relaxed in PBEsol+U, with a U of 3.32 eV on Co, so the longitudinal modes and the highest frequency are less sure than the rest.", "The optical frequencies at Γ are without the shift of the longitudinal modes.", "The zone's boundary is listed only where a wave doubles the cell.", "The dispersion's lines are in the reciprocal axes of the conventional cell, and run from Γ up to the wave that doubles the primitive cell. A point with * is interpolated, which is least sure for the lowest branches, and can make a real mode imaginary. At ζ = 0 the longitudinal modes have their shift for that direction. The moments make some equivalent directions unlike. Each line is only one of those, and its indices don't say which.", "A negative frequency is an imaginary one.", "Our tests of these vibrations against measurement had no crystal with a partly filled 4f shell in the core.", "The remaining notes are on the crystal's structure and ground state.", "Nd is calculated as trivalent, with its 4f electrons held in the core, so their moment and levels are left out. Its PAW file is pslibrary's, regenerated with an added f projector that was set by agreement with VASP.", "r²SCAN can choose the wrong magnetic order, or give one to a crystal that really has none."], "caution": "Some of these results are doubtful; see the notes after them.", "values": {"has_imaginary_modes": null, "most_imaginary_frequency_cm-1": null, "most_imaginary_at": null, "highest_frequency_cm-1": null, "optical_frequencies_at_gamma_cm-1": null, "highest_longitudinal_frequency_at_gamma_cm-1": null, "frequencies_at_zone_boundary_cm-1": null, "dispersion_cm-1": null, "density_of_states": null, "mean_frequency_cm-1": null, "zero_point_energy_meV_per_atom": null, "vibrational_entropy_J_per_K_mol_atoms": null, "isochoric_heat_capacity_J_per_K_mol_atoms": null}, "structure": {"cell": {"a": 9.908, "c": 6.2}, "sites": [["Nd", "6c", 0.1545, 0.3762, 0], ["Co", "2a", 0, 0, 0.1854], ["Ga", "2b", "1/3", "2/3", 0.5765], ["S", "2b", "1/3", "2/3", 0.2148], ["S", "6c", 0.0972, 0.2301, 0.4192], ["S", "6c", 0.0922, 0.5697, 0.7244]], "relaxed_in": "r²SCAN", "starting_structure": "a calculated one from the Materials Project"}, "ground_state": {"method": "r²SCAN", "program": "our DFT code", "energy_above_hull_meV_per_atom": 11, "magnetic_order_without_4f_moments": "antiferromagnetic", "kind_of_order_is_decided_in_this_method": false}, "notes_on_the_results": {"notes": ["Harmonic force constants are symmetric, but those from this crystal's frozen waves depart from that by up to 1.4 eV/Å², where under 0.01 is usual. So the waves' forces are unsound, perhaps because the electrons didn't keep one state as the atoms moved, and they don't show whether the crystal would distort. None of the spectrum's numbers counts as a value.", "There are imaginary modes at 4 of the 8 wavevectors that were calculated. The lowest calculated mode is 398i cm⁻¹ at M. It has 43% of its kinetic energy on S, 43% on Co and 14% on Nd. Co moves furthest.", "The sums over the modes don't count as values, since they need every mode to be real. With every imaginary mode, which is 1.9% of all, taken as a real one of the same size, the sums over the zone give a mean frequency of 193 cm⁻¹, a zero-point energy of 35.8 meV per atom, and at 298 K an entropy of 31.6 and a heat capacity of 22.9 J/(K·mol of atoms). The lowest gap in the spectrum runs from 312 to 341 cm⁻¹.", "In a magnet with a gap, an imaginary mode of over half the spectrum's highest frequency may mean that the electrons' calculated state is itself unstable, or nearly so, to another order of charges or orbitals. Its size may then be far off, and it needn't show that the real crystal distorts.", "The forces are those of its calculated antiferromagnetic order at 0 K.", "The remaining notes are on the crystal's structure and ground state.", "In its magnetic order, a distortion shifts atoms by up to 0.02 Å, which is averaged out in the structure that is given.", "Without a U, the gap in r²SCAN of a compound with moments on an open d shell can be several times too narrow."], "on_the_method": {"known_error": "This calculation's forces are unsound, so the errors that the method had in our tests don't apply to it."}}, "run_times": {"this_property": ["Our DFT code, r²SCAN single point, 114 runs (spin-polarised): from 5.5 min (48 atoms, 64 k-points) to 24 min (96 atoms, 32 k-points) on 16 vCPUs, summing to 17 h.", "Our DFT code, r²SCAN single point, 211 runs (96 atoms, 32 k-points, spin-polarised): 3.4 to 28 min each on 32 vCPUs, summing to 35 h.", "Our DFT code, PBEsol+U single point, 4 runs (48 atoms, spin-polarised): from 79 s (12 k-points) to 4.9 min (48 k-points) on 16 vCPUs (AMD EPYC), summing to 13 min.", "Our DFT code, PBEsol+U search for the lowest filling of the orbitals (48 atoms, 4 k-points, spin-polarised, light settings): 6.5 min on 4 vCPUs (AMD EPYC).", "Our DFT code, PBEsol+U relaxation (48 atoms, 24 k-points, spin-polarised, 7 steps): 20 min on 16 vCPUs (AMD EPYC).", "Our DFT code, PBEsol+U single point with band energies, 2 runs (48 atoms, 40 k-points, spin-polarised): 3.5 min (bands at 23 k-points) and 6.8 min (bands at 56 k-points) on 16 vCPUs (AMD EPYC).", "Our DFT code, PBEsol+U DFPT permittivity and Born charges with their ground state (48 atoms, 40 k-points, spin-polarised): 5.2 h on 32 vCPUs (Intel Xeon).", "phonopy, phonon spectrum and thermal properties from given force constants (24 atoms): 9 s on 4 vCPUs (AMD EPYC).", "phonopy, phonon density of states from given force constants (24 atoms): 4 s on 4 vCPUs (AMD EPYC).", "phonopy, phonon dispersion from given force constants (24 atoms): 3 s on 4 vCPUs (AMD EPYC).", "Together these used 1570 vCPU-hours."]}}